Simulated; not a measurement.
{"formula": "FeHCl4", "space_group": "P2_1/m", "property": "relaxed structure and formation energy", "method": {"name": "r²SCAN+U+rVV10 (U = 2.5 eV on Fe)", "program": "dft", "known_error": "On molecular and organic crystals with hydrogen in our tests, none with a Hubbard U, it put 14 formation energies 0.1 eV per atom below their measured enthalpies, and made volumes 5% too small, on average. Its competing phases and elements may have used any of our builds. Put on one zero, their energies agreed within 0.13 meV per atom in nine of ten, but about one magnetic run in fifty ended in another state."}, "notes": ["A learned potential took the relaxation's first steps, and DFT finished it. No distortion of lower symmetry was looked for, except any that an order of spins or orbitals brings, so the crystal may be unstable against one.", "The hull is built from a list of measured and predicted phases of these elements, in the same method. Most of those were relaxed by a learned potential and then loosely by DFT, which in a few left the potential's cell as it was.", "The energies of the metals with a U, and of O₂, F₂ and Cl₂, each have a shift that is fitted to measured formation enthalpies.", "A label such as Cl1 counts that element's sites, in the structure's order.", "The formation energy is relative to Fe's fitted energy, H₂ molecules and Cl₂'s fitted energy.", "Its gap is called direct or indirect in the zone of the magnetic cell, which is twice as large as the crystal's primitive cell and folds its bands.", "In our tests on five chlorides and bromides, the gap in r²SCAN with a U was up to 1.5 eV too narrow.", "r²SCAN+U+rVV10 can choose the wrong magnetic order, or give one to a crystal that really has none."], "caution": "Some of these results are doubtful; see the notes after them.", "structure": {"cell": {"a": 3.697, "b": 9.493, "c": 8.747, "beta": 100.32}, "sites": [["Fe", "2e", -0.0268, 0.25, 0.4329], ["H", "2e", 0.0151, 0.25, 1.043], ["Cl", "2e", 0.2564, 0.25, 0.9536], ["Cl", "2e", 0.5411, 0.25, 0.5927], ["Cl", "4f", -0.0843, 0.064, 0.2911]], "relaxed_in": "r²SCAN+U+rVV10 (U = 2.5 eV on Fe)", "before_relaxation": {"source": "a calculated one from the Alexandria database", "space_group": "P2_1/m", "cell": {"a": 3.758, "b": 10.62, "c": 9.676, "beta": 98.48}, "sites": [["Fe", "2e", 0.1822, 0.25, 0.3788], ["H", "2e", 0.195, 0.25, 0.9745], ["Cl", "2e", 0.4396, 0.25, 0.8938], ["Cl", "2e", 0.7377, 0.25, 0.5245], ["Cl", "4f", 0.136, 0.0824, 0.2545]]}}, "values": {"formation_energy_eV_per_atom": -0.812, "energy_above_hull_meV_per_atom": 83, "band_gap_eV": 2.41, "gap_is_direct": true, "least_direct_gap_eV": 2.41, "density_g_per_cm3": 2.18, "volume_Å3_per_atom": 25.17, "magnetic_order": "antiferromagnetic", "kind_of_order_is_decided_in_this_method": true, "net_moment_μB_per_formula_unit": 0.0, "dimensions_of_bonding": 1, "is_polar": false, "nearest_neighbours_Å": {"H–Cl": 1.29, "Fe–Cl": 2.15}, "neighbours": {"Fe": "4 Cl (2 at 2.15 and 2 at 2.30 Å) [FeCl₄ tetrahedron]", "H": "1 Cl at 1.29 Å, facing 1 Cl at 2.77 Å (Cl–H···Cl 127°)", "Cl1": "1 H at 1.29 Å", "Cl2": "2 Fe at 2.30 Å (107° apart)", "Cl3": "1 Fe at 2.15 Å"}, "shortest_distances_of_other_pairs_Å": {"Fe–Fe": 3.7}, "lowest_mixture_of_other_formulas": [{"formula": "FeCl3", "space_group": "R-3", "share_of_atoms": 0.667, "formation_energy_eV_per_atom": -1.054, "structure_is_from": "the Materials Project"}, {"formula": "HCl", "space_group": "Cmc2_1", "share_of_atoms": 0.333, "formation_energy_eV_per_atom": -0.576, "structure_is_from": "the Materials Project"}], "energy_above_that_mixture_meV_per_atom": 83}, "notes_on_the_results": {"notes": ["The crystal's relaxation moved far from the starting structure.", "Through its 4 Cl, Fe shares corners with 2 Fe (Fe–Cl–Fe 107°).", "The strongest bonds, judged by their lengths, form chains and separate HCl groups, and the shortest contact between those is H–Cl at 2.77 Å. That joins two of one kind of part, and not parts of different kinds. Between atoms other than H it is Cl–Cl at 3.50 Å.", "Occupations of the d shells' natural orbitals, out of 1 for each spin, with U = 2.5 eV on Fe: Fe, majority 1.00 × 2, 0.99 × 3 and minority 0.28, 0.24, 0.21, 0.16, 0.11."]}, "run_times": {"relaxation_and_ground_state": ["The learned potential PET-OMat, first guess at the structure, which DFT may not use (12 atoms): 7 s on 4 vCPUs (Intel Xeon).", "r²SCAN+U+rVV10 single point, 8 runs (12 atoms): from 13 s (36 k-points, light settings) to 40 s (48 k-points, spin-polarised, light settings) on 4 vCPUs (Intel Xeon), summing to 3.2 min.", "r²SCAN+U+rVV10 single point, 25 runs (spin-polarised, light settings): from 5 s (12 atoms, 54 k-points) to 28 s (24 atoms, 54 k-points) on 16 vCPUs, summing to 4.8 min.", "r²SCAN+U+rVV10 relaxation, 5 runs (spin-polarised): from 7 s (12 atoms, 36 k-points, 2 steps) to 37 s (24 atoms, 20 k-points, 8 steps) on 16 vCPUs, summing to 1.9 min.", "r²SCAN+U+rVV10 single point with band energies, 2 runs (24 atoms, 72 k-points, spin-polarised): 43 s (bands at 43 k-points) and 53 s (bands at 68 k-points) on 16 vCPUs (Intel Xeon).", "Together these used 2.4 vCPU-hours."]}}